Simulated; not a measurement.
{"formula": "LiTlNpBr5", "space_group": "C2/c", "property": "relaxed structure and formation energy", "method": {"name": "r²SCAN+rVV10", "program": "dft", "known_error": "On compounds of Pa to Cm in our tests, with or without rVV10, it missed over 50 measured formation enthalpies by 0.07 to 0.08 eV per atom and 147 volumes by 2.2% on average."}, "notes": ["A learned potential took the relaxation's first steps, and DFT finished it. No distortion of lower symmetry was looked for, except any that an order of spins or orbitals brings, so the crystal may be unstable against one.", "The values with spin–orbit coupling rest on a further run, with no atom moved and the spins started along c. All the others leave it out. With Pa to Cm we haven't tested the coupling's effect on the formation energy against measurement, and it can differ much between functionals and between programs.", "The hull is built from a list of measured and predicted phases of these elements, in the same method. Most of those were relaxed by a learned potential and then loosely by DFT, which in a few left the potential's cell as it was.", "In our tests the cohesive energies of Th to Cm missed by up to 1 eV per atom.", "Without spin–orbit coupling, which lowers free atoms of Tl, Pb, Bi and Po, the cohesive energy is too high.", "A label such as Br1 counts that element's sites, in the structure's order.", "The formation energy is relative to bcc Li, hcp Tl, α-Np and solid Br₂.", "Our list of phases has no other structure of this formula, so none was compared.", "A partly filled 5f shell has several states in r²SCAN, and a calculation can end in one that is up to 0.1 eV per atom above the lowest, with another gap and another ranking of the magnetic orders.", "The moments on neptunium are the spins alone, without the orbital moment, which opposes the spin and is usually as large or larger. The real moments on neptunium, and their order, may be quite different, or they may vanish.", "Neptunium has no stable isotope, so this crystal is radioactive.", "With spin–orbit coupling a gap in r²SCAN+rVV10 is usually too narrow, so it needn't be nearer the real one than the gap without.", "r²SCAN+rVV10 can choose the wrong magnetic order, or give one to a crystal that really has none."], "caution": "Some of these results are doubtful; see the notes after them.", "values": {"formation_energy_eV_per_atom": -1.583, "energy_above_hull_meV_per_atom": 81, "cohesive_energy_eV_per_atom": 3.62, "band_gap_eV": 1.78, "gap_is_direct": true, "least_direct_gap_eV": 1.78, "density_g_per_cm3": 5.19, "volume_Å3_per_atom": 33.91, "magnetic_order": "ferromagnetic", "kind_of_order_is_decided_in_this_method": false, "net_moment_μB_per_formula_unit": 4.0, "formation_energy_with_spin_orbit_eV_per_atom": -1.528, "band_gap_with_spin_orbit_eV": 1.61, "dimensions_of_bonding": 3, "is_polar": false, "nearest_neighbours_Å": {"Li–Br": 2.49, "Np–Br": 2.88, "Tl–Br": 3.25}, "neighbours": {"Li": "4 Br (2 at 2.49 and 2 at 2.57 Å) [LiBr₄ tetrahedron, angles 101 to 117°]", "Tl": "5 Br (2 at 3.25, 2 at 3.31 and 1 at 3.33 Å) [2 more Br at 3.97 Å]", "Np": "6 Br (4 at 2.88 and 2 at 2.91 Å) [NpBr₆ octahedron, angles 82 to 98°]", "Br1": "2 Np at 2.88 Å (125° apart) and 1 Tl at 3.33 Å", "Br2": "1 Li at 2.49 Å, 1 Np at 2.88 Å and 1 Tl at 3.25 Å", "Br3": "1 Li at 2.57 Å, 1 Np at 2.91 Å and 1 Tl at 3.31 Å"}, "shortest_distances_of_other_pairs_Å": {"Li–Tl": 3.93}, "lowest_mixture_of_other_formulas": [{"formula": "Tl2NpBr5", "space_group": "Pnma", "share_of_atoms": 0.5, "formation_energy_eV_per_atom": -1.484, "structure_is_by_analogy": true}, {"formula": "LiBr", "space_group": "Fm-3m", "share_of_atoms": 0.25, "formation_energy_eV_per_atom": -1.736, "structure_is_from": "the Materials Project"}, {"formula": "NpBr3", "space_group": "P6_3/m", "share_of_atoms": 0.25, "formation_energy_eV_per_atom": -1.952, "structure_is_from": "the Materials Project"}], "energy_above_that_mixture_meV_per_atom": 81}, "structure": {"cell": {"a": 9.064, "b": 12.554, "c": 10.195, "beta": 110.71}, "sites": [["Li", "4e", 0, 0.315, 0.25], ["Tl", "4e", 0, 0.6284, 0.25], ["Np", "4a", 0, 0, 0], ["Br", "4e", 0, 0.8935, 0.25], ["Br", "8f", 0.1318, 0.2002, 0.125], ["Br", "8f", 0.1807, 0.4279, 0.4546]], "relaxed_in": "r²SCAN+rVV10", "before_relaxation": {"source": "a calculated one from the Alexandria database", "space_group": "C2/c", "cell": {"a": 9.438, "b": 12.815, "c": 10.644, "beta": 113.76}, "sites": [["Li", "4e", 0, 0.3099, 0.25], ["Tl", "4e", 0, 0.6405, 0.25], ["Np", "4a", 0, 0, 0], ["Br", "4e", 0, 0.9088, 0.25], ["Br", "8f", 0.1209, 0.2006, 0.1191], ["Br", "8f", 0.1844, 0.4352, 0.4349]]}}, "notes_on_the_results": {"notes": ["Through its 4 Br, Li shares an edge with 1 Tl, and corners with 2 Tl and 4 Np. Through its 5 Br, Tl shares edges with 1 Li and 2 Np, and corners with 2 Li and 2 Np. Through its 6 Br, Np shares edges with 2 Tl, and corners with 4 Li, 2 Tl and 2 Np (Np–Br–Np 125°).", "The magnetic order is undecided, since the lowest states are too close to rank with confidence.", "The magnetic order is in doubt, since the runs that ranked the orders may have filled the orbitals differently.", "The band gap is direct, at Γ. Both edges of the gap belong to the majority spin. The conduction bands are as low at a point near k = (0.26, 0, −0.19), to within 0.01 eV. r²SCAN puts the filled 5f levels of neptunium too high and the empty ones too low, so the real gap may be much wider than r²SCAN's, as it was by 1.5 to 2 eV in our tests of three dioxides. Here k is in the reciprocal axes of the conventional cell."]}, "run_times": {"relaxation_and_ground_state": ["The learned potential PET-OMat, first guess at the structure, which DFT may not use (16 atoms): 11 s on 4 vCPUs (AMD EPYC).", "r²SCAN+rVV10 single point, 8 runs (spin-polarised): from 23 s (16 atoms, 12 k-points, light settings) to 1.9 h (32 atoms, 40 k-points) on 16 vCPUs (Intel Xeon), summing to 2.9 h.", "r²SCAN+rVV10 single point, 3 runs (16 atoms, spin-polarised, light settings): from 84 s (12 k-points) to 91 s (18 k-points) on 4 vCPUs (Intel Xeon), summing to 4.3 min.", "r²SCAN+rVV10 relaxation, with its SCF unconverged, 5 runs (spin-polarised): from 3.2 min (16 atoms, 84 k-points) to 15 min (32 atoms, 45 k-points) on 16 vCPUs (Intel Xeon), summing to 37 min.", "r²SCAN+rVV10 relaxation, 2 runs (spin-polarised): 24 min (32 atoms, 8 k-points, 4 steps) and 32 min (16 atoms, 3×3×3 k-mesh, 13 steps) on 16 vCPUs (Intel Xeon).", "r²SCAN+rVV10 relaxation, 3 runs (spin-polarised, 2 steps): from 7.9 min (16 atoms, 84 k-points) to 32 min (32 atoms, 40 k-points) on 32 vCPUs (Intel Xeon), summing to 64 min.", "r²SCAN+rVV10 single point with band energies, 3 runs (16 atoms, spin-polarised): from 7.2 min (12 k-points, bands at 16 k-points) to 14 min (84 k-points, bands at 21 k-points) on 16 vCPUs (Intel Xeon), summing to 34 min.", "r²SCAN+rVV10+SOC single point with band energies, 2 runs (16 atoms, 12 k-points): 12 min (bands at 16 k-points) and 35 min (with a search for the band edges over many further k-points) on 16 vCPUs (Intel Xeon).", "Together these used 128 vCPU-hours."]}}